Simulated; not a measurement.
{"material": "amorphous Hf₀.₇Ti₀.₃O₂ on Ge", "family": "amorphous insulators on silicon, germanium and other cubic channels", "design": {"channel": "Ge", "host": "Hf", "guest": "Ti", "share": 0.3, "nitrogen": 0}, "what": "one cell of amorphous Hf₀.₇Ti₀.₃O₂", "formula": "Hf23Ti10O66", "method": "Quenched from the melt with the learned potential PET-MAD, which also gave the vibrations, and relaxed with its cell in r²SCAN (our DFT code). The gap with vibrations is from one snapshot, so its difference from the gap at rest is noisy. A gap is at Γ. It passes over one filled level for every 20 anions, and up to as many empty ones that are spread over fewer than ten atoms. The optical permittivity is from r²SCAN in VASP.", "check_against_measurements": {"summary": "This method failed its check, against internal photoemission from one group on 12 channels and photoemission from seven groups on silicon. Between channels, a change in the insulator's conduction edge over the channel's valence edge was 0.68 eV off (root mean square), where 0.5 was allowed and predicting no change gives 0.70. A change of insulator was 0.69 eV off for electrons, against 0.64, and 0.87 for holes, against 0.92. Without silica, both were about twice as far off as predicting no change. Against internal photoemission, the conduction edges of insulators other than silica lay 0.5 eV too low on silicon, on average, and 0.5 eV too high on germanium. Barriers for holes were 0.7 eV too high on average, and Al₂O₃'s and HfO₂'s on silicon 0.9 to 2.3 eV too high. Nine of the alloy channels weren't compared, SiGe among them. The channel's gap, which the barrier for electrons subtracts, is unchecked, as are the density, the permittivity and the bonds.", "properties": {}}, "caveats": ["By our own rule, a cell is partly crystallised if its cations' strongest Bragg peak is over half a perfect crystal's. Glassy ones have 0.15 to 0.4 of it, and some lie between.", "The hybrid's gaps of these glasses can miss those of real films by about 2 eV either way. Silica's is 9.9 eV against a measured 8.9 (Afanas'ev and Stesmans, 2000)."], "quench_ps": 13.8, "partly_crystallised": false, "density_g_cm3": 7.23, "optical_permittivity_zz": 4.315, "gap_ev": {"r2scan": 3.594, "hse06": 4.853, "dielectric_dependent_pbe0": 5.443, "dielectric_dependent_pbe0_with_vibrations": 5.119}, "cations": {"Hf": {"anions_around": 6.174, "median_bond_angstrom": 2.092}, "Ti": {"anions_around": 5.8, "median_bond_angstrom": 1.962}}, "largest_force_left_ev_angstrom": 0.055, "structure_from_learned_potential": {"lattice_angstrom": [[10.906, 0.0, 0.0], [0.0, 10.906, 0.0], [0.0, 0.0, 10.906]], "sites_fractional": [["O", 0.6828, 0.1087, 0.6135], ["Ti", 0.7245, 0.7925, 0.3337], ["O", 0.7625, 0.9678, 0.274], ["O", 0.2619, 0.0893, 0.8078], ["Hf", 0.1536, 0.156, 0.9557], ["Ti", 0.1393, 0.4004, 0.3495], ["O", 0.7186, 0.3919, 0.6591], ["Hf", 0.234, 0.0899, 0.3007], ["O", 0.6089, 0.134, 0.379], ["O", 0.7465, 0.4358, 0.3783], ["Hf", 0.8795, 0.1132, 0.1852], ["O", 0.5636, 0.9298, 0.9429], ["O", 0.5965, 0.8271, 0.2181], ["O", 0.6529, 0.5597, 0.1676], ["O", 0.1878, 0.0787, 0.1214], ["Hf", 0.7574, 0.0483, 0.4508], ["Hf", 0.7679, 0.5013, 0.8108], ["Hf", 0.6657, 0.5212, 0.5259], ["O", 0.8848, 0.4818, 0.1788], ["Hf", 0.6144, 0.0105, 0.7624], ["O", 0.3679, 0.7667, 0.332], ["O", 0.83, 0.6314, 0.4992], ["O", 0.7674, 0.0524, 0.0377], ["Hf", 0.9087, 0.5436, 0.3557], ["O", 0.0394, 0.0304, 0.8857], ["O", 0.6893, 0.8373, 0.7667], ["O", 0.7473, 0.8642, 0.4957], ["O", 0.1953, 0.7223, 0.1569], ["O", 0.442, 0.0081, 0.6977], ["O", 0.4533, 0.2653, 0.5529], ["O", 0.6185, 0.6701, 0.3873], ["O", 0.557, 0.3546, 0.0679], ["Hf", 0.0102, 0.3998, 0.0603], ["O", 0.3004, 0.2763, 0.9796], ["O", 0.1542, 0.385, 0.182], ["O", 0.5276, 0.3632, 0.3003], ["O", 0.7558, 0.2614, 0.1621], ["O", 0.2666, 0.6726, 0.5311], ["O", 0.8959, 0.5445, 0.964], ["Ti", 0.3719, 0.4179, 0.5806], ["Hf", 0.0593, 0.9341, 0.6288], ["Hf", 0.5741, 0.7455, 0.9015], ["Hf", 0.8067, 0.7499, 0.6483], ["O", 0.9222, 0.0417, 0.5511], ["O", 0.9378, 0.8473, 0.742], ["O", 0.0142, 0.792, 0.9754], ["Ti", 0.324, 0.9268, 0.8258], ["O", 0.3774, 0.5124, 0.7273], ["Hf", 0.381, 0.3681, 0.1237], ["Ti", 0.2946, 0.6381, 0.0402], ["O", 0.3596, 0.2182, 0.2446], ["O", 0.0674, 0.8199, 0.4976], ["O", 0.5549, 0.0933, 0.116], ["O", 0.7501, 0.7863, 0.0202], ["O", 0.1463, 0.5546, 0.7458], ["O", 0.3568, 0.0875, 0.4422], ["O", 0.6716, 0.6212, 0.6866], ["Ti", 0.0022, 0.1922, 0.5014], ["Hf", 0.7882, 0.223, 0.7258], ["O", 0.213, 0.862, 0.7141], ["O", 0.9885, 0.3853, 0.4237], ["O", 0.123, 0.2136, 0.3679], ["Hf", 0.3219, 0.1395, 0.6313], ["O", 0.277, 0.3067, 0.6978], ["O", 0.5956, 0.1775, 0.8358], ["O", 0.9924, 0.2168, 0.0846], ["O", 0.8839, 0.1611, 0.3671], ["Hf", 0.2896, 0.6744, 0.7053], ["Ti", 0.6709, 0.3966, 0.2272], ["O", 0.1649, 0.9167, 0.2905], ["O", 0.3647, 0.5386, 0.1983], ["O", 0.2656, 0.4075, 0.4528], ["O", 0.8996, 0.6135, 0.746], ["O", 0.2765, 0.9219, 0.9802], ["Ti", 0.7835, 0.6275, 0.0822], ["O", 0.8037, 0.0567, 0.8091], ["Hf", 0.4862, 0.672, 0.2467], ["O", 0.1442, 0.0986, 0.577], ["Ti", 0.6336, 0.9563, 0.1049], ["O", 0.8391, 0.7019, 0.2489], ["O", 0.6653, 0.5851, 0.9344], ["O", 0.4912, 0.5055, 0.5107], ["O", 0.7834, 0.3244, 0.8878], ["O", 0.4327, 0.7774, 0.7877], ["Hf", 0.1357, 0.8887, 0.0997], ["Hf", 0.8946, 0.9366, 0.9278], ["Ti", 0.4727, 0.2145, 0.3854], ["Hf", 0.6529, 0.2175, 0.003], ["O", 0.2329, 0.7042, 0.8975], ["Hf", 0.2435, 0.4165, 0.8485], ["O", 0.9638, 0.9645, 0.1144], ["O", 0.3606, 0.4936, 0.9721], ["O", 0.0818, 0.3195, 0.8937], ["O", 0.9414, 0.2632, 0.6372], ["O", 0.0914, 0.5799, 0.3446], ["Hf", 0.1933, 0.74, 0.375], ["O", 0.4539, 0.7141, 0.0511], ["Hf", 0.0418, 0.6428, 0.8742], ["O", 0.1301, 0.5268, 0.9912]]}, "structure_after_r2scan": {"lattice_angstrom": [[11.119, 0.141, -0.119], [0.141, 10.811, 0.292], [-0.119, 0.292, 10.788]], "sites_fractional": [["O", 0.6911, 0.1054, 0.6189], ["Ti", 0.7236, 0.7876, 0.3377], ["O", 0.7526, 0.9691, 0.2759], ["O", 0.2423, 0.088, 0.805], ["Hf", 0.1525, 0.1627, 0.9495], ["Ti", 0.1379, 0.388, 0.3429], ["O", 0.7269, 0.3915, 0.6629], ["Hf", 0.2335, 0.0875, 0.2997], ["O", 0.5909, 0.1284, 0.3898], ["O", 0.7498, 0.4356, 0.3809], ["Hf", 0.8849, 0.1242, 0.1908], ["O", 0.5774, 0.9311, 0.9484], ["O", 0.5968, 0.824, 0.2145], ["O", 0.6572, 0.5598, 0.169], ["O", 0.1881, 0.0848, 0.1188], ["Hf", 0.748, 0.049, 0.4507], ["Hf", 0.7686, 0.5009, 0.8142], ["Hf", 0.6673, 0.5212, 0.5259], ["O", 0.8995, 0.4879, 0.1823], ["Hf", 0.6108, 0.0131, 0.7663], ["O", 0.3761, 0.7546, 0.3377], ["O", 0.8301, 0.6363, 0.496], ["O", 0.7699, 0.064, 0.0487], ["Hf", 0.9117, 0.5383, 0.3638], ["O", 0.0486, 0.0141, 0.9265], ["O", 0.6875, 0.837, 0.7633], ["O", 0.7372, 0.862, 0.4963], ["O", 0.1982, 0.7216, 0.1543], ["O", 0.4357, 0.0215, 0.7188], ["O", 0.4419, 0.2669, 0.5622], ["O", 0.6169, 0.6655, 0.3877], ["O", 0.5484, 0.3607, 0.0666], ["Hf", 0.016, 0.411, 0.0549], ["O", 0.2974, 0.2805, 0.9748], ["O", 0.1617, 0.3883, 0.1746], ["O", 0.5231, 0.3643, 0.304], ["O", 0.7519, 0.2694, 0.1644], ["O", 0.2801, 0.6173, 0.5241], ["O", 0.8978, 0.5503, 0.9614], ["Ti", 0.3581, 0.4422, 0.5718], ["Hf", 0.0661, 0.9197, 0.6055], ["Hf", 0.5745, 0.7494, 0.906], ["Hf", 0.804, 0.7511, 0.6484], ["O", 0.9242, 0.0207, 0.5315], ["O", 0.9612, 0.8238, 0.7293], ["O", 0.0097, 0.7868, 0.989], ["Ti", 0.318, 0.9217, 0.8306], ["O", 0.3751, 0.5157, 0.7296], ["Hf", 0.3766, 0.3694, 0.1229], ["Ti", 0.2922, 0.6458, 0.0327], ["O", 0.3572, 0.2158, 0.2452], ["O", 0.0947, 0.7991, 0.4862], ["O", 0.5529, 0.1005, 0.1132], ["O", 0.7641, 0.7883, 0.0229], ["O", 0.1476, 0.5785, 0.7398], ["O", 0.345, 0.0917, 0.4533], ["O", 0.6735, 0.6216, 0.6809], ["Ti", 0.9934, 0.1882, 0.4969], ["Hf", 0.7873, 0.2183, 0.7353], ["O", 0.2289, 0.8711, 0.6883], ["O", 0.9936, 0.3746, 0.4348], ["O", 0.1031, 0.2005, 0.3456], ["Hf", 0.3088, 0.1493, 0.6338], ["O", 0.261, 0.3218, 0.6883], ["O", 0.6103, 0.1808, 0.8351], ["O", 0.9882, 0.2279, 0.0852], ["O", 0.8639, 0.1719, 0.3694], ["Hf", 0.291, 0.682, 0.6947], ["Ti", 0.6639, 0.3958, 0.2349], ["O", 0.1806, 0.9099, 0.2856], ["O", 0.3664, 0.5401, 0.1952], ["O", 0.2727, 0.3818, 0.4303], ["O", 0.898, 0.6034, 0.7405], ["O", 0.2894, 0.9261, 0.9896], ["Ti", 0.7931, 0.6258, 0.0868], ["O", 0.8122, 0.0446, 0.8198], ["Hf", 0.4891, 0.6678, 0.2417], ["O", 0.1352, 0.0982, 0.5698], ["Ti", 0.6382, 0.9655, 0.115], ["O", 0.8362, 0.6991, 0.2526], ["O", 0.672, 0.5904, 0.9358], ["O", 0.4971, 0.4934, 0.5137], ["O", 0.7862, 0.3227, 0.8961], ["O", 0.4356, 0.7769, 0.7874], ["Hf", 0.1352, 0.8981, 0.095], ["Hf", 0.89, 0.9372, 0.9585], ["Ti", 0.4589, 0.2191, 0.3984], ["Hf", 0.6511, 0.229, 0.0066], ["O", 0.2322, 0.7307, 0.8856], ["Hf", 0.2389, 0.4261, 0.8432], ["O", 0.9634, 0.9642, 0.1412], ["O", 0.3536, 0.502, 0.9685], ["O", 0.0792, 0.3314, 0.8886], ["O", 0.9348, 0.2386, 0.6401], ["O", 0.0917, 0.5677, 0.3439], ["Hf", 0.2044, 0.7214, 0.36], ["O", 0.4523, 0.7155, 0.0481], ["Hf", 0.0337, 0.6621, 0.8598], ["O", 0.1317, 0.5403, 0.9795]]}, "run_times": ["r²SCAN and HSE06 on the channel's crystal in our DFT code (8 atoms): 44 s on 16 vCPUs (Intel Xeon).", "melt, quench and vibrations of the glass with PET-MAD, 6 runs (99 atoms): 1,071 to 1,687 s each on 4 vCPUs (AMD EPYC, Intel Xeon).", "r²SCAN relaxation of the glass in our DFT code, 6 runs (99 atoms): 210 to 593 s each on 16 vCPUs (AMD EPYC).", "levels of the glass in our DFT code, once with HSE06 and twice with dielectric-dependent PBE0, 6 runs (99 atoms): 359 to 707 s each on 16 vCPUs (AMD EPYC, Intel Xeon).", "melt and quench of the insulator on the channel with PET-MAD, 10 runs (224 atoms): 594 to 1,054 s each on 16 vCPUs (AMD EPYC, Intel Xeon).", "r²SCAN relaxation of the stack in our DFT code, 10 runs (224 atoms): 370 to 899 s each on 16 vCPUs (AMD EPYC, Intel Xeon)."]}